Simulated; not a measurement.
{"material": "amorphous SiO₂/largely crystalline HfO₂ with an oxide layer of 75% Yb and 25% Ta", "family": "dipole layers between amorphous silica and largely crystalline hafnia", "design": {"dopant": "Yb", "codopant": "Ta", "share": 25}, "added_cations_1e14_per_cm2": {"Ta": 1.81, "Yb": 5.44}, "method": "Learned potentials made this structure. NEP89 quenched the two films, and PET-MAD relaxed them, and then, with every mass set to 25 u, melted the middle of the stack at 5000 K, held it at 3200 K for 4.5 ps, cooled it to 1400 K in 9 ps and then to 100 K, and relaxed it. r²SCAN in VASP at 420 eV (PAW, Γ point, dipole correction) then relaxed it for up to 12 steps, towards 0.12 eV/Å. Atoms tagged 0 stayed where the potentials put them, and those tagged 2 moved as one body. A threshold shift is the vacuum step of a blank, which is the same stack with a layer of HfO₂, less this stack's. The learned potential is poor for open 4f shells, so it melted Lu in place of Yb, and only the DFT relaxation tells the two apart. There Yb is trivalent, with its 4f electrons held in the core, so their levels are left out of the gap. Our DFT code has no PAW file of Eu, Gd or Yb with 4f in the core, so VASP calculated these cells. The undoped ones are our DFT code's.", "check_against_measurements": "This method missed its check: for six elements, differences between mean shifts were 0.32 V off, where 0.25 was allowed and predicting no change gives 0.44. That supports a large change's direction, and not its size. The other quantities are unchecked. No measured shift was compared for Yb.", "limits": "There is no silicon channel, gate metal or fixed charge, and the layer was put at the interface by hand. The potentials have no explicit long-range electrostatics. PET-MAD's energies favour large dipoles more than r²SCAN's do, so it probably exaggerates differences between layers. The slab's free faces can set its gap. The melt's height is fixed by an assumed volume for each oxide, which the added thickness mostly repeats.", "note": "This is one small glass. Its step scatters from glass to glass by 0.6 to 1.2 V, depending on the layer, so only the mean of many is a prediction. A state's shares are of its weight inside VASP's PAW spheres, and another division would give other shares.", "zero_of_the_shifts": "The blank only adds HfO₂ to HfO₂, which should shift nothing, yet its vacuum step lies 0.26 ± 0.05 V from that of the stack with no layer, for an unknown cause. So the zero of these shifts is unsure by about that much, and those from the blank were mostly more negative than the measured ones.", "threshold_shift_of_all_cells_V": {"mean": 0.003, "standard_error": 0.075, "cells": 128, "mean_from_the_stack_with_no_layer": 0.268}, "r2SCAN": {"vacuum_step_hafnia_less_silica_eV": -1.81, "slab_gap_eV": 3.579, "highest_filled_state_shares": {"Si": 0.0, "O": 0.96, "Hf": 0.0, "Yb": 0.04, "Ta": 0.0}, "lowest_empty_state_shares": {"Si": 0.0, "O": 0.19, "Hf": 0.8, "Yb": 0.0, "Ta": 0.01}, "threshold_shift_V": 0.183, "largest_force_left_eV_per_angstrom": 1.22, "dopants": {"Ta": {"effective_coordination_number": 4.6, "oxygen_bond_angstrom": 1.921, "share_of_its_oxygens_on_Si": 0.0, "share_of_its_oxygens_on_Hf": 1.0}, "Yb": {"effective_coordination_number": 4.65, "oxygen_bond_angstrom": 2.184, "share_of_its_oxygens_on_Si": 0.64, "share_of_its_oxygens_on_Hf": 0.45}}, "Si_O_Si_bridges": 40, "oxygens_on_one_Si": 16, "O_O_bonds": 0}, "structure_from_the_learned_potentials": {"cell_angstrom": [10.5, 10.5, 29.0], "elements": "Si Si O O Si O O Si O Si Si Si O O O O Si Si O O O O Si O O O O O Si O Si O O O O O Si O Si O Si O O O O O O O O O Si O Si Si Si Si O Si O O O O O Si Si O O O O O O Si O O O O O O Hf O O O O O Hf O O Hf O Hf O O Hf O O O Hf Hf O Hf Hf O O Hf O O O O Hf Hf O Hf Hf Hf O O O O Hf O O O O O O O Hf O Hf Hf O O Hf O O O O Hf Hf Hf O Hf O O O Yb O O O O O O Ta Yb O Yb O Yb O O Ta O Yb Yb O O", "tags": "1001111011100101110100101010010110101001110001111110100011100001001110101122122121122222211111211212222112122221212111122211111121222121212111221111111111111111111111", "positions_angstrom": [[6.821, 1.924, 15.006], [10.06, 7.42, 6.178], [2.42, 7.739, 7.316], [3.508, 7.986, 9.627], [0.651, 1.792, 13.783], [0.849, 3.128, 9.608], [4.637, 10.489, 12.356], [6.4, 3.985, 6.724], [6.842, 0.52, 10.971], [7.881, 4.653, 15.761], [8.208, 8.697, 12.673], [7.18, 6.887, 5.872], [9.618, 8.591, 7.23], [2.873, 5.39, 17.444], [2.889, 2.609, 8.24], [0.402, 9.493, 9.473], [1.476, 2.347, 10.934], [7.995, 4.134, 9.452], [6.654, 5.325, 5.782], [2.543, 4.225, 20.214], [2.307, 5.9, 5.521], [6.117, 7.909, 5.141], [5.377, 4.071, 10.784], [0.992, 3.598, 6.715], [5.471, 2.515, 10.338], [8.722, 7.001, 5.312], [10.326, 5.596, 12.189], [6.251, 1.048, 8.288], [8.091, 9.01, 7.595], [9.437, 5.193, 15.876], [3.432, 8.661, 8.167], [1.986, 0.833, 10.46], [2.148, 1.116, 14.138], [0.709, 1.144, 8.162], [6.843, 4.75, 10.43], [4.889, 4.062, 7.294], [10.31, 5.96, 10.601], [2.571, 5.163, 7.995], [4.986, 8.916, 5.766], [3.595, 6.66, 11.94], [1.498, 0.089, 9.08], [9.116, 9.375, 11.525], [0.806, 8.001, 5.274], [0.138, 6.085, 6.939], [6.625, 2.439, 6.143], [5.084, 4.456, 12.306], [8.033, 2.51, 9.687], [2.085, 1.794, 17.922], [0.441, 2.052, 12.158], [9.412, 4.861, 9.766], [2.616, 7.413, 10.866], [2.778, 10.134, 8.159], [9.512, 8.919, 10.042], [1.266, 2.675, 8.049], [3.678, 4.028, 8.361], [6.469, 0.862, 6.664], [1.496, 6.161, 10.45], [6.159, 0.379, 12.452], [5.526, 2.308, 15.961], [7.447, 4.266, 7.924], [7.717, 10.283, 6.607], [4.834, 8.659, 7.372], [3.55, 8.438, 5.08], [6.679, 1.589, 9.778], [1.484, 5.181, 6.769], [7.299, 7.582, 7.357], [2.638, 3.191, 11.599], [8.219, 9.39, 9.149], [10.085, 0.625, 14.071], [5.354, 0.035, 5.739], [4.222, 4.605, 9.769], [2.321, 7.546, 5.702], [10.299, 3.662, 19.646], [6.769, 7.417, 17.375], [3.508, 4.288, 23.869], [5.954, 7.782, 23.917], [9.868, 0.887, 19.519], [6.273, 6.03, 22.105], [7.39, 0.783, 22.385], [7.392, 5.556, 14.474], [3.552, 6.027, 21.909], [3.055, 8.713, 14.338], [2.601, 7.786, 20.316], [8.807, 9.53, 21.908], [7.391, 4.282, 22.391], [8.761, 7.783, 23.866], [3.507, 0.783, 23.86], [2.142, 7.78, 22.387], [5.949, 0.778, 23.91], [3.008, 5.998, 19.412], [7.065, 10.018, 18.209], [7.751, 4.482, 20.186], [8.386, 9.621, 19.715], [1.116, 7.038, 16.317], [8.755, 0.785, 23.861], [4.644, 0.837, 19.569], [10.293, 7.452, 17.665], [10.055, 6.03, 23.494], [0.035, 0.273, 16.754], [2.142, 4.282, 22.391], [4.807, 9.528, 23.488], [6.272, 2.533, 22.103], [1.027, 9.531, 22.107], [4.601, 4.542, 16.771], [2.122, 0.737, 20.268], [5.952, 4.278, 23.92], [7.615, 7.202, 12.49], [8.801, 2.536, 21.909], [4.804, 6.029, 23.496], [2.139, 0.782, 22.389], [3.552, 2.538, 21.91], [9.894, 5.457, 20.105], [7.393, 7.78, 22.39], [3.252, 2.377, 19.613], [1.023, 6.03, 22.1], [7.872, 3.134, 15.18], [8.975, 6.118, 18.479], [7.473, 0.859, 20.347], [8.641, 2.528, 19.754], [8.759, 4.288, 23.866], [3.555, 9.528, 21.904], [1.022, 2.531, 22.099], [4.604, 2.971, 18.243], [5.044, 8.546, 19.306], [4.033, 7.87, 16.908], [7.586, 7.758, 20.178], [9.146, 10.055, 15.421], [4.602, 5.874, 15.101], [10.054, 9.53, 23.496], [6.927, 6.097, 18.868], [0.704, 7.778, 23.916], [0.698, 0.782, 23.918], [4.804, 2.531, 23.496], [4.816, 0.013, 16.883], [0.702, 4.278, 23.917], [4.978, 5.633, 18.865], [3.511, 7.781, 23.859], [3.436, 9.586, 19.842], [10.053, 2.531, 23.494], [5.989, 1.353, 18.006], [2.197, 9.541, 18.249], [2.926, 7.152, 15.4], [6.278, 9.529, 22.097], [8.801, 6.033, 21.908], [6.823, 4.828, 17.013], [3.31, 1.454, 15.957], [7.467, 0.583, 15.659], [10.189, 9.017, 18.964], [7.03, 9.682, 13.157], [0.918, 6.281, 19.131], [1.843, 5.671, 14.341], [7.634, 2.406, 18.101], [5.513, 8.768, 17.542], [9.325, 6.354, 13.937], [1.798, 8.567, 11.575], [2.244, 5.046, 12.392], [9.08, 8.406, 16.503], [1.205, 4.55, 15.988], [6.406, 1.662, 13.458], [9.643, 7.32, 10.078], [0.831, 0.326, 18.403], [9.224, 8.507, 13.951], [2.713, 10.009, 12.767], [5.713, 6.173, 13.244], [3.166, 3.489, 15.821], [0.527, 3.119, 14.646]]}, "structure_after_r2SCAN": {"cell_angstrom": [10.5, 10.5, 29.0], "elements": "Si Si O O Si O O Si O Si Si Si O O O O Si Si O O O O Si O O O O O Si O Si O O O O O Si O Si O Si O O O O O O O O O Si O Si Si Si Si O Si O O O O O Si Si O O O O O O Si O O O O O O Hf O O O O O Hf O O Hf O Hf O O Hf O O O Hf Hf O Hf Hf O O Hf O O O O Hf Hf O Hf Hf Hf O O O O Hf O O O O O O O Hf O Hf Hf O O Hf O O O O Hf Hf Hf O Hf O O O Yb O O O O O O Ta Yb O Yb O Yb O O Ta O Yb Yb O O", "tags": "1001111011100101110100101010010110101001110001111110100011100001001110101122122121122222211111211212222112122221212111122211111121222121212111221111111111111111111111", "positions_angstrom": [[6.243, 2.303, 14.811], [10.06, 7.42, 6.178], [2.42, 7.739, 7.316], [3.44, 7.927, 9.627], [0.096, 1.855, 13.469], [0.807, 3.178, 9.544], [4.461, 10.422, 12.461], [6.4, 3.985, 6.724], [6.602, 0.472, 10.945], [7.405, 5.01, 15.619], [7.873, 8.833, 12.535], [7.18, 6.887, 5.872], [9.618, 8.591, 7.23], [2.107, 5.594, 16.999], [2.889, 2.609, 8.24], [0.356, 9.551, 9.514], [1.311, 2.373, 10.88], [7.947, 4.129, 9.466], [6.654, 5.325, 5.782], [1.821, 4.661, 19.774], [2.307, 5.9, 5.521], [6.117, 7.909, 5.141], [5.35, 4.132, 10.809], [0.992, 3.598, 6.715], [5.42, 2.561, 10.357], [8.722, 7.001, 5.312], [10.12, 5.812, 12.243], [6.251, 1.048, 8.288], [8.091, 9.01, 7.595], [9.025, 5.296, 15.964], [3.432, 8.661, 8.167], [1.988, 0.889, 10.458], [1.513, 1.077, 13.964], [0.709, 1.144, 8.162], [6.789, 4.793, 10.38], [4.889, 4.062, 7.294], [10.169, 6.023, 10.616], [2.571, 5.163, 7.995], [4.986, 8.916, 5.766], [3.331, 6.549, 11.999], [1.492, 0.098, 9.086], [8.97, 9.461, 11.499], [0.806, 8.001, 5.274], [0.138, 6.085, 6.939], [6.625, 2.439, 6.143], [5.146, 4.555, 12.33], [7.968, 2.507, 9.743], [1.17, 2.401, 17.498], [0.069, 1.919, 11.828], [9.35, 4.862, 9.818], [2.492, 7.307, 10.829], [2.778, 10.134, 8.159], [9.446, 8.983, 10.046], [1.266, 2.675, 8.049], [3.678, 4.028, 8.361], [6.469, 0.862, 6.664], [1.341, 6.102, 10.461], [5.916, 0.515, 12.427], [4.884, 2.68, 15.672], [7.447, 4.266, 7.924], [7.717, 10.283, 6.607], [4.834, 8.659, 7.372], [3.55, 8.438, 5.08], [6.601, 1.603, 9.782], [1.484, 5.181, 6.769], [7.299, 7.582, 7.357], [2.281, 3.263, 11.766], [8.185, 9.457, 9.122], [9.34, 0.964, 13.873], [5.354, 0.035, 5.739], [4.165, 4.6, 9.795], [2.321, 7.546, 5.702], [9.497, 4.053, 19.167], [5.839, 7.687, 17.011], [2.708, 4.681, 23.448], [5.153, 8.176, 23.496], [9.066, 1.281, 19.243], [5.473, 6.424, 21.683], [6.59, 1.176, 21.963], [7.208, 6.056, 14.384], [2.752, 6.42, 21.487], [2.723, 8.8, 14.371], [1.758, 8.177, 19.879], [8.006, 9.923, 21.486], [6.59, 4.675, 21.969], [7.96, 8.176, 23.444], [2.706, 1.176, 23.438], [1.341, 8.173, 21.965], [5.148, 1.171, 23.488], [2.304, 6.443, 18.898], [6.212, 10.253, 17.928], [6.948, 4.834, 19.813], [7.621, 9.987, 19.357], [0.246, 7.965, 15.81], [7.954, 1.178, 23.44], [3.812, 1.161, 19.17], [9.578, 7.912, 17.351], [9.254, 6.423, 23.072], [-0.936, 0.727, 16.481], [1.341, 4.675, 21.97], [4.006, 9.921, 23.067], [5.472, 2.926, 21.681], [0.226, 9.924, 21.685], [4.016, 4.742, 16.431], [1.323, 1.162, 19.863], [5.152, 4.671, 23.499], [6.855, 7.641, 12.158], [8.0, 2.929, 21.487], [4.003, 6.422, 23.075], [1.338, 1.176, 21.968], [2.751, 2.932, 21.489], [9.191, 5.843, 19.7], [6.593, 8.173, 21.969], [2.476, 2.777, 19.241], [0.222, 6.423, 21.678], [7.28, 3.521, 14.978], [8.192, 6.612, 18.217], [6.658, 1.24, 19.933], [7.852, 2.914, 19.376], [7.958, 4.681, 23.445], [2.754, 9.921, 21.483], [0.221, 2.924, 21.678], [3.838, 3.202, 17.864], [4.323, 8.951, 19.142], [2.964, 7.984, 17.283], [6.795, 8.153, 19.824], [8.313, 10.292, 15.072], [3.993, 6.174, 14.994], [9.253, 9.923, 23.074], [6.172, 6.426, 18.563], [-0.097, 8.171, 23.495], [-0.103, 1.176, 23.497], [4.003, 2.924, 23.074], [4.088, 0.239, 16.5], [-0.099, 4.672, 23.495], [4.244, 5.839, 18.472], [2.71, 8.174, 23.437], [2.614, 9.961, 19.433], [9.252, 2.924, 23.072], [5.298, 1.6, 17.656], [1.441, 10.139, 17.774], [2.156, 7.356, 15.493], [5.477, 9.922, 21.675], [8.0, 6.426, 21.487], [6.225, 5.168, 16.769], [2.688, 1.678, 15.658], [6.771, 0.975, 15.583], [9.466, 9.433, 18.672], [6.984, 10.048, 13.268], [0.192, 6.602, 18.654], [1.078, 5.855, 14.515], [6.856, 2.747, 17.744], [4.64, 9.034, 17.32], [9.436, 6.582, 14.153], [1.695, 8.512, 11.502], [1.824, 5.056, 12.656], [8.166, 8.78, 16.34], [0.612, 4.244, 15.942], [6.021, 1.927, 13.243], [9.544, 7.379, 10.041], [-0.002, 0.815, 18.033], [8.864, 8.583, 13.825], [2.442, 10.024, 12.706], [5.366, 6.465, 13.14], [2.609, 3.691, 15.387], [0.158, 3.33, 14.116]]}, "run_times": ["melt and quench of 2 cells with the learned potential PET-MAD, 64 runs (166 atoms): 2,061 to 5,567 s each on 4 vCPUs (AMD EPYC, Intel Xeon).", "r²SCAN relaxation in VASP, 128 runs (166 atoms): 935 to 7,889 s each on 16 vCPUs (AMD EPYC, Intel Xeon).", "HSE06 single point in VASP, 4 runs (166 atoms): 1,552 to 1,945 s each on 16 vCPUs (AMD EPYC)."]}